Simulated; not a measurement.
{"formula": "C18H10FeN6Ni", "space_group": "Pnnm", "property": "relaxed structure and formation energy", "method": {"name": "r²SCAN+rVV10", "program": "dft", "known_error": "On molecular and organic crystals with hydrogen in our tests, none with a Hubbard U, it put 14 formation energies 0.1 eV per atom below their measured enthalpies, and made volumes 5% too small, on average. Its competing phases and elements may have used any of our builds. Put on one zero, their energies agreed within 0.13 meV per atom in nine of ten, but about one magnetic run in fifty ended in another state."}, "notes": ["The hull is built from a list of measured and predicted phases of these elements, in the same method. Most of those were relaxed by a learned potential and then loosely by DFT, which in a few left the potential's cell as it was.", "In our tests the cohesive energies of 22 transition metals missed by 0.4 eV per atom on average, and a compound carries its elements' errors in proportion.", "The formation energy leaves out zero-point energy, which matters with so much hydrogen.", "An organic compound can lie far above the hull and still keep, since its bonds change only over high barriers.", "The groups are judged by their atoms' distances, and leave out bonds to metals.", "A label such as C1 counts that element's sites, in the structure's order.", "Our list of phases has no other structure of this formula, so none was compared.", "The gap in r²SCAN+rVV10 is typically 20 to 30% too narrow, by our tests."], "values": {"formation_energy_eV_per_atom": 0.186, "energy_above_hull_meV_per_atom": 340, "cohesive_energy_eV_per_atom": 5.39, "band_gap_eV": 1.94, "gap_is_direct": false, "least_direct_gap_eV": 2.05, "density_g_per_cm3": 1.77, "volume_Å3_per_atom": 11.08, "magnetic_order": "none", "list_of_orders": [{"order": "spins opposed in all of the Fe–Fe pairs at 6.81 Å, all at 6.90 Å and half at 9.78 Å (3.2 μB on Fe)", "energy_meV_per_magnetic_atom": -9.2}, {"order": "spins opposed in all of the Fe–Fe pairs at 6.81 Å, none at 6.90 Å and half at 9.78 Å (3.2 μB on Fe)", "energy_meV_per_magnetic_atom": -3.8}, {"order": "spins opposed in none of the Fe–Fe pairs at 6.81 Å, all at 6.90 Å and half at 9.78 Å (3.3 μB on Fe)", "energy_meV_per_magnetic_atom": -1.3}, {"order": "spins opposed in none of the Fe–Fe pairs at 6.81 Å, none at 6.90 Å and all at 9.78 Å (3.3 μB on Fe)", "energy_meV_per_magnetic_atom": -1.2}, {"order": "parallel spins (3.3 μB on Fe)", "energy_meV_per_magnetic_atom": 0}], "covalent_groups_of_non_metals_per_formula_unit": {"C7H5N": 2, "CN": 4}, "dimensions_of_bonding": 2, "is_polar": false, "nearest_neighbours_Å": {"C–H": 1.07, "C–N": 1.16, "C–C": 1.21, "Ni–C": 1.83, "Fe–N": 1.89}, "neighbours": {"Fe": "6 N (4 at 1.89 and 2 at 1.98 Å) [FeN₆ octahedron]", "Ni": "4 C at 1.83 Å [NiC₄ square]", "C1": "3 C (2 at 1.40 and 1 at 1.42 Å)", "C2 and C5": "1 H at 1.08 Å, 1 N at 1.34 Å and 1 C at 1.38 to 1.40 Å (N–C–C 122 to 123°)", "C3 and C6": "1 H at 1.08 Å and 2 C at 1.38 to 1.40 Å (C–C–C 119 to 120°)", "C4": "2 C at 1.21 and 1.42 Å (179° apart)", "C7": "1 H at 1.07 Å and 1 C at 1.21 Å", "C8": "1 N at 1.16 Å and 1 Ni at 1.83 Å (N–C–Ni 173°)", "N1": "2 C at 1.34 Å (118° apart) and 1 Fe at 1.98 Å", "N2": "1 C at 1.16 Å and 1 Fe at 1.89 Å (C–N–Fe 171°)", "H1, H2, H3, H4 and H5": "1 C at 1.07 to 1.08 Å"}, "lowest_mixture_of_other_formulas": [{"formula": "C", "share_of_atoms": 0.458}, {"formula": "NH3", "space_group": "P2_13", "share_of_atoms": 0.259, "formation_energy_eV_per_atom": -0.365, "structure_is_from": "the Materials Project"}, {"formula": "C3H6N6", "space_group": "P2_1/c", "share_of_atoms": 0.208, "formation_energy_eV_per_atom": -0.23}, {"formula": "FeN", "space_group": "F-43m", "share_of_atoms": 0.037, "formation_energy_eV_per_atom": -0.187, "structure_is_from": "the Materials Project"}, {"formula": "FeNi3", "space_group": "Pm-3m", "share_of_atoms": 0.037, "formation_energy_eV_per_atom": -0.13, "structure_is_from": "the Materials Project"}], "energy_above_that_mixture_meV_per_atom": 340}, "structure": {"cell": {"a": 6.807, "b": 16.982, "c": 6.903}, "sites": [["Fe", "2a", 0, 0, 0], ["Ni", "2c", 0, 0.5, 0], ["C", "4g", 0.0374, 0.249, 0], ["C", "4g", 0.0763, 0.1681, 0], ["C", "4g", 0.1592, 0.7266, 0], ["C", "4g", 0.1938, 0.3041, 0], ["C", "4g", 0.2537, 0.8622, 0], ["C", "4g", 0.3046, 0.7834, 0], ["C", "4g", 0.3241, 0.3522, 0], ["C", "8h", 0.1864, 0.5146, 0.1873], ["N", "4g", 0.0658, 0.8864, 0], ["N", "8h", 0.1921, 0.0159, 0.1945], ["H", "4g", 0.1938, 0.6643, 0], ["H", "4g", 0.2257, 0.1463, 0], ["H", "4g", 0.364, 0.908, 0], ["H", "4g", 0.4379, 0.3954, 0], ["H", "4g", 0.458, 0.7667, 0]], "relaxed_in": "r²SCAN+rVV10", "before_relaxation": {"source": "a measured one from the Crystallography Open Database", "space_group": "P2_12_12", "cell": {"a": 7.008, "b": 17.604, "c": 7.319}, "sites": [["Fe", "2a", 0, 0, 0.2438], ["Ni", "2b", 0, 0.5, 0.2259], ["C", "4c", 0.0093, 0.7435, 0.2469], ["C", "4c", 0.0519, 0.1818, 0.2511], ["C", "4c", 0.1265, 0.3172, 0.2439], ["C", "4c", 0.1641, 0.2857, 0.7516], ["C", "4c", 0.1852, 0.5214, 0.4006], ["C", "4c", 0.1985, 0.5148, 0.0582], ["C", "4c", 0.2027, 0.7277, 0.2456], ["C", "4c", 0.2251, 0.3604, 0.7472], ["C", "4c", 0.2414, 0.3684, 0.2413], ["N", "4c", 0.0813, 0.8762, 0.254], ["N", "4c", 0.2019, 0.0169, 0.0673], ["N", "4c", 0.2206, 0.0243, 0.472], ["H", "4c", 0.037, 0.2724, 0.7531], ["H", "4c", 0.1396, 0.4001, 0.7447], ["H", "4c", 0.1728, 0.9073, 0.7613], ["H", "4c", 0.1797, 0.1675, 0.2525], ["H", "4c", 0.2413, 0.6787, 0.2412]]}}, "measured": ["The calculation began from the structure of COD 7061449 (Terrero et al., New Journal of Chemistry, 2022, doi:10.1039/D2NJ01214F)."], "notes_on_the_results": {"notes": ["DFT reaches this structure both by itself and after a learned potential has taken the relaxation's first steps. No distortion of lower symmetry was looked for, except any that an order of spins or orbitals brings, so the crystal may be unstable against one.", "Its volume ends 12% smaller than in the measured structure from which it began. The calculation leaves out thermal and zero-point expansion.", "The crystal's relaxation began in space group P2_12_12 with 72 atoms in the primitive cell, and ended within 0.03 Å of the higher symmetry of space group Pnnm.", "The strongest bonds, judged by their lengths, form layers, and the shortest contact between those is C–H at 2.85 Å. Between atoms other than H it is C–C at 3.19 Å.", "The formation energy is relative to ferromagnetic bcc Fe, ferromagnetic fcc Ni, graphite, N₂ molecules and H₂ molecules.", "This is the lowest state found from 13 collinear starts. The list's distances and energies, per Fe, are from rougher runs with fewer k-points, on one structure close to the final one. With the two compared states relaxed and with the full k-points, this state lies 715 meV per Fe below parallel spins. Of the final runs with clear moments, the lowest is antiferromagnetic, with moments of up to 3.5 μB, and lies 680 meV per Fe above the ground state. The list leaves out further states, from −0.6 up.", "The band gap is indirect, from the zone-boundary point k = (0.5, 0, 0.5) to Γ. The least direct gap lies at Γ. Here k is in the reciprocal axes of the conventional cell."]}, "run_times": {"relaxation_and_ground_state": ["The learned potential PET-OMat, first guess at the structure, which DFT may not use (72 atoms): 28 s on 4 vCPUs (AMD EPYC).", "r²SCAN+rVV10 single point, 21 runs: from 9 s (72 atoms, 18 k-points, light settings) to 1.9 min (144 atoms, 32 k-points, spin-polarised, light settings) on 16 vCPUs (AMD EPYC), summing to 17 min.", "r²SCAN+rVV10 relaxation, 14 runs: from 30 s (72 atoms, 36 k-points, 3 steps) to 8.2 min (144 atoms, 18 k-points, spin-polarised, 19 steps) on 16 vCPUs (AMD EPYC), summing to 43 min.", "r²SCAN+rVV10 single point with band energies, 2 runs (72 atoms, 18 k-points): 16 s (bands at 8 k-points) and 27 s (bands at 37 k-points) on 16 vCPUs (AMD EPYC).", "Together these used 16 vCPU-hours."]}}